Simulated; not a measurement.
{"material": "amorphous Ba₀.₈Y₀.₂O₁.₁ on GaN", "family": "amorphous insulators on GaN and silicon carbide", "design": {"channel": "GaN", "host": "Ba", "guest": "Y", "share": 0.2, "nitrogen": 0}, "what": "one cell of amorphous Ba₀.₈Y₀.₂O₁.₁", "formula": "Ba32Y8O44", "method": "Quenched from the melt with the learned potential PET-MAD, which also gave the vibrations, and relaxed with its cell in r²SCAN (our DFT code). The gap with vibrations is from one snapshot, so its difference from the gap at rest is noisy. A gap is at Γ. It passes over one filled level for every 20 anions, and up to as many empty ones that are spread over fewer than ten atoms. Our DFT code is version 0.2.0, and VASP is version 6.6.1, in our patched build r10. PET-MAD gives forces in two ways, as the gradient of its energy and by a quicker direct prediction, which needn't agree with it. This cell was quenched with the gradient, and the glasses in the method's own check against measurements with the direct forces. The optical permittivity is from r²SCAN in VASP.", "check_against_measurements": {"summary": "Barriers for holes were compared with 18 photoemission values from three groups, mostly of simple oxides on GaN. A change of insulator within one group's values was 0.63 eV off, against 1.03 eV for predicting no change, but among the metal oxides alone it was hardly better than predicting no change. Barriers for electrons failed the same check (1.6 eV off, no better than no change), and oxynitrides, the interface's own dipole and the other properties are unchecked.", "properties": {"barrier for holes": {"bar": "missed, with an error in a change of 0.63 eV, where 0.5 was allowed and predicting no change gives 1.03", "least_change_taken_as_resolved": "0.65 eV"}}, "failed": {"barrier for electrons": "an error in a change of 1.63 eV, against a bar of 0.50 and 1.60 for predicting no change"}}, "known_limit": "Against 12 measured cases on GaN and SiC, ten of this method's conduction edges were within about 0.8 eV, as often high as low. MgO's was about 3 eV too low, and that of an oxide of Al and Ti 1.5 eV too high. So a change in the barrier for electrons between insulators was no better than predicting none.", "caveats": ["By our own rule, a cell is partly crystallised if its cations' strongest Bragg peak is over half a perfect crystal's. Glassy ones have 0.15 to 0.4 of it, and some lie between.", "The hybrid's gaps of these glasses can miss those of real films by about 2 eV either way. Silica's is 9.9 eV against a measured 8.9 (Afanas'ev and Stesmans, 2000), and MgO's barriers on GaN are 2.3 eV for holes and 0.1 for electrons, against a measured 1.2 and 2.8 (Supardan and colleagues, 2019)."], "quench_ps": 13.8, "partly_crystallised": false, "density_g_cm3": 5.374, "optical_permittivity_zz": 3.754, "gap_ev": {"r2scan": 2.68, "hse06": 3.562, "dielectric_dependent_pbe0": 4.418, "dielectric_dependent_pbe0_with_vibrations": 4.458}, "cations": {"Ba": {"anions_around": 5.094, "median_bond_angstrom": 2.674}, "Y": {"anions_around": 4.875, "median_bond_angstrom": 2.255}}, "largest_force_left_ev_angstrom": 0.036, "structure_from_learned_potential": {"lattice_angstrom": [[12.261, 0.0, 0.0], [0.0, 12.261, 0.0], [0.0, 0.0, 12.261]], "sites_fractional": [["Ba", 0.4828, 0.1207, 0.096], ["O", 0.9425, 0.1771, 0.049], ["O", 0.0246, 0.0605, 0.2973], ["Ba", 0.9489, 0.5599, 0.273], ["Ba", 0.1455, 0.2293, 0.0904], ["O", 0.3149, 0.1638, 0.9917], ["O", 0.282, 0.1992, 0.2734], ["O", 0.5799, 0.5353, 0.3769], ["O", 0.5472, 0.2462, 0.9384], ["O", 0.7806, 0.7036, 0.445], ["O", 0.0765, 0.066, 0.7157], ["O", 0.1992, 0.6968, 0.7509], ["O", 0.1117, 0.2443, 0.5363], ["O", 0.4687, 0.9419, 0.979], ["Ba", 0.1275, 0.7904, 0.3549], ["O", 0.2792, 0.6506, 0.0033], ["O", 0.3584, 0.2307, 0.7517], ["Ba", 0.6314, 0.3743, 0.1008], ["Ba", 0.1583, 0.3747, 0.3954], ["O", 0.0235, 0.5691, 0.4721], ["Ba", 0.6703, 0.666, 0.259], ["Y", 0.9108, 0.6861, 0.5578], ["Y", 0.6167, 0.8476, 0.9646], ["Ba", 0.2804, 0.0892, 0.5897], ["Ba", 0.9489, 0.3996, 0.6223], ["O", 0.0591, 0.3812, 0.2123], ["Ba", 0.7012, 0.3255, 0.7866], ["O", 0.3613, 0.4133, 0.4214], ["Ba", 0.254, 0.9793, 0.9395], ["O", 0.9155, 0.2983, 0.8031], ["O", 0.4361, 0.424, 0.0623], ["O", 0.3896, 0.9434, 0.6876], ["Ba", 0.3854, 0.7806, 0.1456], ["O", 0.5829, 0.7203, 0.0762], ["O", 0.4892, 0.7489, 0.3207], ["Ba", 0.8365, 0.642, 0.851], ["Ba", 0.9878, 0.0886, 0.5207], ["O", 0.4182, 0.6627, 0.5556], ["Ba", 0.0674, 0.8615, 0.7359], ["Y", 0.4248, 0.2572, 0.3592], ["O", 0.7619, 0.9424, 0.9551], ["Ba", 0.9262, 0.9634, 0.0955], ["Y", 0.4164, 0.5977, 0.3904], ["Ba", 0.5256, 0.5714, 0.9346], ["O", 0.7267, 0.474, 0.9349], ["O", 0.6088, 0.7502, 0.8158], ["Y", 0.6593, 0.1244, 0.5326], ["O", 0.1954, 0.3788, 0.9525], ["O", 0.0496, 0.9157, 0.9433], ["Ba", 0.9019, 0.2367, 0.2496], ["Ba", 0.3966, 0.7549, 0.7517], ["Y", 0.199, 0.0413, 0.2826], ["O", 0.4809, 0.1674, 0.5003], ["Ba", 0.933, 0.4003, 0.9855], ["Ba", 0.8986, 0.0957, 0.8522], ["O", 0.6974, 0.1096, 0.7033], ["O", 0.8823, 0.7867, 0.7081], ["O", 0.2602, 0.9568, 0.4193], ["Ba", 0.46, 0.8857, 0.4713], ["O", 0.9575, 0.7761, 0.2222], ["Ba", 0.093, 0.7434, 0.0484], ["Ba", 0.2037, 0.5965, 0.5787], ["Ba", 0.6839, 0.3654, 0.3992], ["Ba", 0.5019, 0.0874, 0.798], ["Y", 0.3761, 0.3238, 0.9181], ["O", 0.6251, 0.3929, 0.6076], ["Ba", 0.1416, 0.2612, 0.7652], ["O", 0.2619, 0.6324, 0.2999], ["O", 0.8053, 0.1837, 0.4504], ["O", 0.1334, 0.462, 0.7047], ["O", 0.6646, 0.9547, 0.5027], ["O", 0.227, 0.932, 0.1484], ["Ba", 0.7176, 0.8933, 0.7006], ["O", 0.7966, 0.4334, 0.2375], ["O", 0.0281, 0.5826, 0.9409], ["O", 0.9901, 0.8431, 0.5], ["Ba", 0.2628, 0.4931, 0.1378], ["Ba", 0.8357, 0.8909, 0.3776], ["Ba", 0.64, 0.5979, 0.5797], ["O", 0.8318, 0.5597, 0.6621], ["Y", 0.1932, 0.546, 0.8587], ["O", 0.5638, 0.2472, 0.2593], ["O", 0.3754, 0.4825, 0.8152], ["Ba", 0.4219, 0.3861, 0.6312]]}, "structure_after_r2scan": {"lattice_angstrom": [[11.386, 0.113, -0.12], [0.113, 12.777, -0.397], [-0.12, -0.397, 12.355]], "sites_fractional": [["Ba", 0.5388, 0.1131, 0.0756], ["O", 0.9445, 0.1597, 0.065], ["O", 0.0077, 0.0661, 0.3156], ["Ba", 0.9679, 0.5633, 0.2713], ["Ba", 0.1555, 0.2317, 0.0912], ["O", 0.3404, 0.1651, 0.9865], ["O", 0.2825, 0.1966, 0.2703], ["O", 0.5892, 0.571, 0.4471], ["O", 0.5775, 0.2436, 0.9388], ["O", 0.7434, 0.7683, 0.4572], ["O", 0.1093, 0.0505, 0.7151], ["O", 0.1931, 0.6983, 0.7802], ["O", 0.1466, 0.2379, 0.5467], ["O", 0.4403, 0.9142, 0.9344], ["Ba", 0.1746, 0.7736, 0.3541], ["O", 0.2934, 0.6442, 0.0237], ["O", 0.3722, 0.223, 0.7536], ["Ba", 0.6549, 0.3791, 0.1035], ["Ba", 0.1606, 0.3646, 0.3905], ["O", 0.946, 0.5227, 0.4674], ["Ba", 0.6507, 0.6761, 0.2827], ["Y", 0.8608, 0.6714, 0.5476], ["Y", 0.6126, 0.8503, 0.9517], ["Ba", 0.2962, 0.0792, 0.5813], ["Ba", 0.9366, 0.3952, 0.6242], ["O", 0.0458, 0.3734, 0.2077], ["Ba", 0.6936, 0.3288, 0.7909], ["O", 0.389, 0.3989, 0.4], ["Ba", 0.2325, 0.999, 0.931], ["O", 0.9181, 0.288, 0.8148], ["O", 0.448, 0.4241, 0.0696], ["O", 0.4657, 0.9322, 0.6319], ["Ba", 0.3789, 0.805, 0.1321], ["O", 0.5915, 0.7672, 0.0921], ["O", 0.4218, 0.7215, 0.3129], ["Ba", 0.8304, 0.6421, 0.8431], ["Ba", 0.9838, 0.11, 0.5317], ["O", 0.3715, 0.6264, 0.5755], ["Ba", 0.0536, 0.8547, 0.7242], ["Y", 0.4514, 0.2474, 0.3404], ["O", 0.7101, 0.9933, 0.9753], ["Ba", 0.9256, 0.9675, 0.0998], ["Y", 0.4019, 0.5796, 0.41], ["Ba", 0.5213, 0.5834, 0.9608], ["O", 0.7282, 0.4834, 0.9326], ["O", 0.6011, 0.7273, 0.82], ["Y", 0.6703, 0.1693, 0.5372], ["O", 0.2035, 0.3795, 0.9538], ["O", 0.0144, 0.9143, 0.9267], ["Ba", 0.878, 0.2253, 0.2581], ["Ba", 0.3934, 0.7761, 0.7359], ["Y", 0.1938, 0.0472, 0.2811], ["O", 0.4846, 0.1462, 0.4696], ["Ba", 0.9447, 0.408, 0.9877], ["Ba", 0.873, 0.0962, 0.8654], ["O", 0.7061, 0.1147, 0.7001], ["O", 0.8595, 0.7752, 0.6959], ["O", 0.2765, 0.9575, 0.399], ["Ba", 0.5014, 0.9214, 0.4304], ["O", 0.9948, 0.7726, 0.2161], ["Ba", 0.0916, 0.747, 0.0219], ["Ba", 0.1518, 0.6065, 0.5814], ["Ba", 0.7167, 0.4183, 0.4193], ["Ba", 0.5141, 0.0811, 0.7998], ["Y", 0.3938, 0.3195, 0.922], ["O", 0.6084, 0.3423, 0.5962], ["Ba", 0.1389, 0.2531, 0.7685], ["O", 0.208, 0.5718, 0.3579], ["O", 0.835, 0.244, 0.4817], ["O", 0.1456, 0.4549, 0.7048], ["O", 0.7256, 0.0104, 0.4717], ["O", 0.2058, 0.9569, 0.1308], ["Ba", 0.7025, 0.9026, 0.6393], ["O", 0.76, 0.5019, 0.2404], ["O", 0.0331, 0.5732, 0.9399], ["O", 0.0178, 0.7684, 0.503], ["Ba", 0.2626, 0.4959, 0.142], ["Ba", 0.884, 0.8858, 0.3747], ["Ba", 0.5806, 0.5595, 0.6516], ["O", 0.8009, 0.5503, 0.6607], ["Y", 0.2068, 0.5384, 0.8554], ["O", 0.6142, 0.2387, 0.2489], ["O", 0.4029, 0.4688, 0.8194], ["Ba", 0.3774, 0.3649, 0.6243]]}, "run_times": ["r²SCAN and HSE06 on the channel's crystal in our DFT code (4 atoms): 11 s on 16 vCPUs (Intel Xeon).", "melt and quench of the insulator on the channel with PET-MAD, 10 runs (282 atoms): 935 to 1,796 s each on 16 vCPUs (AMD EPYC, Intel Xeon).", "r²SCAN relaxation of the stack in our DFT code, 10 runs (372 atoms): 709 to 2,861 s each on 16 vCPUs (Intel Xeon).", "melt, quench and vibrations of the glass with PET-MAD, on its energy's gradient, 6 runs (84 atoms): 2,294 to 2,409 s each on 4 vCPUs (AMD EPYC).", "r²SCAN relaxation of the glass in our DFT code, 6 runs (84 atoms): 245 to 556 s each on 16 vCPUs (AMD EPYC, Intel Xeon).", "levels of the glass in our DFT code, once with HSE06 and twice with dielectric-dependent PBE0, 6 runs (84 atoms): 212 to 540 s each on 16 vCPUs (AMD EPYC)."]}